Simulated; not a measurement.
{"formula": "Mg4FeO5", "space_group": "P-1", "property": "lattice thermal conductivity", "of": {"temperature_K": 300}, "method": {"name": "the phonons' Boltzmann equation with three-phonon, four-phonon and isotope scattering but none by spins, and wave-like tunnelling between branches, on forces from r²SCAN+U", "program": "The DFT code, phono3py 4.13 and FourPhonon 1.3, with our own scripts for the force constants", "known_error": "Our test against measurement left out runs that failed such a check."}, "notes": ["The forces are those of the antiferromagnetic state that was calculated, at 0 K. Heat that the spins carry is left out, and so is their scattering of phonons. That scattering would lower the lattice's part, above all where the spins are disordered. In our test at 300 K, MnF₂, MnO and MnTe, and NiO and Fe₂O₃ with a U, came out at 0.7 to 1.4 times their measured conductivities, but Cr₂O₃ at 3.4 times.", "The crystal is taken as perfectly ordered, and any mixing of its elements on one kind of site, as in a solid solution, would usually lower the conductivity, and greatly if their masses differ widely.", "An element's sites are numbered in the order in which the structure lists them.", "Wavevectors q are in the reciprocal axes of the conventional cell.", "The remaining notes are on the crystal's structure and ground state.", "In our tests on oxides, the gap in r²SCAN with a U missed measured ones by 0.5 eV on average, and was about as often too wide as too narrow.", "r²SCAN+U can choose the wrong magnetic order, or give one to a crystal that really has none.", "With a U, an order of the d orbitals can distort a crystal far more than it really does."], "caution": "Some of these results are doubtful; see the notes after them.", "structure": {"cell": {"a": 2.98, "b": 5.162, "c": 6.727, "alpha": 98, "beta": 102.54, "gamma": 105.88}, "sites": [["Mg", "2i", 0.2003, 0.799, 0.6006], ["Mg", "2i", 0.41, 0.6056, 0.2027], ["Fe", "1a", 0, 0, 0], ["O", "1h", 0.5, 0.5, 0.5], ["O", "2i", 0.1038, 0.8991, 0.3065], ["O", "2i", 0.2764, 0.6898, 0.8965]], "relaxed_in": "r²SCAN+U (U = 2.5 eV on Fe)", "starting_structure": "a calculated one from the Materials Project"}, "values": {"conductivity_W_per_m_K": null}, "ground_state": {"method": "r²SCAN+U", "program": "dft", "energy_above_hull_meV_per_atom": 10, "magnetic_order": "antiferromagnetic"}, "notes_on_the_results": {"notes": ["Those differ slightly, which adds to the error of any difference between the runs, and can by itself fail a check.", "The conductivity isn't settled, since the fitted force constants miss the cubic forces by 26.9%, where the limit is 25%. That is a failure of the fit, which in a magnet or a metal can come of the electrons changing their state as the atoms move.", "The solution itself came to 15.1 W/(m K), as a mean over directions. That and the figures below may be far off, and count as no values. The force constants were fitted to the forces in 70 randomly displaced supercells, with Born charges found by perturbation theory with PBEsol+U, on the crystal as relaxed in that, with a U of 3.5 eV on Fe.", "By direction, the solution came to 19.5 W/(m K) along a, 15.5 along b and 11.2 along c, and its principal values are 10.7, 15.0 and 19.6. The lowest lies 11° from the normal to a and b.", "The heat capacity is 3.33 MJ/(m³ K). In displacements as large as classical thermal motion's, the cubic forces are 14% of the harmonic ones. The strongest bonds set that figure, which says little of a loosely held atom. Over all the modes, most of which carry little heat, the phonons' widths are on average 1.1% of their frequencies. Four-phonon collisions make 6% of the scattering of those that carry the heat.", "Half of the heat is carried by phonons below 133 cm⁻¹, and nine tenths below 359, in a spectrum that reaches 680. Half is carried by free paths of over 24 nm, in modes that hold 1.4% of the heat capacity. Half is carried by phonons that are faster than 4.7 km/s, and half by those that live longer than 4.9 ps. These medians follow whichever modes still carry the heat, so more scattering can raise them.", "By frequency, in steps of 50 cm⁻¹ from zero, the shares of the heat are 8, 27, 22, 10, 7, 9, 7, 4 and 3%, with 4% above 450. By branch, counted from the lowest at each wavevector, the first 6 carry 16, 30, 19, 4, 4 and 2%, and the other 24 together 26%.", "These are the 8 modes with the largest shares of the heat on this mesh of 945 wavevectors, each with its number of equivalent wavevectors, its frequency, speed and lifetime, and their joint share: branch 3 at q = (0, 1/9, 0), ×2, 69 cm⁻¹, 8.9 km/s, 27 ps, 2.4%; branch 3 at q = (1/15, 0, −1/7), ×2, 84 cm⁻¹, 8.7 km/s, 24 ps, 2.1%; branch 2 at q = (0, 1/9, 0), ×2, 40 cm⁻¹, 5.3 km/s, 54 ps, 1.7%; branch 3 at q = (0, 0, 1/7), ×2, 64 cm⁻¹, 8.7 km/s, 20 ps, 1.6%; branch 2 at q = (1/15, −1/9, 0), ×2, 52 cm⁻¹, 5.5 km/s, 42 ps, 1.5%; branch 3 at q = (1/15, 0, 0), ×2, 69 cm⁻¹, 8.5 km/s, 18 ps, 1.5%; branch 2 at q = (1/15, 0, 0), ×2, 45 cm⁻¹, 5.5 km/s, 35 ps, 1.3%; branch 2 at q = (−1/15, 1/9, 1/7), ×2, 63 cm⁻¹, 5.3 km/s, 41 ps, 1.2%. The modes nearest Γ also stand for the longer waves that the mesh misses, so their shares, and those of the lowest frequencies, depend on the mesh.", "It would be 8% higher without four-phonon scattering, 4% higher with one isotope of each element, and 1% lower by relaxation times, which treat every collision as resisting the flow. Tunnelling between modes gives 4% of it, or 0.65 W/(m K), which is left out of the shares of the heat above. Our own correction for the longest sound waves, which phono3py's mesh samples poorly, gives 11% of the conductivity. In grains of 100 nm, whose walls scatter every phonon, it is 10.8 W/(m K), or 71% as much. That includes 0.66 W/(m K) of tunnelling, which was calculated again with the walls' scattering added to the modes' widths. Of the heat in those grains, tunnelling aside, half is carried below 177 cm⁻¹ and nine tenths below 397, and the lowest three branches carry 52%. With tunnelling, the conductivity within such a grain is 14.5 W/(m K) along a, 10.8 along b and 7.80 along c. Tunnelling isn't calculated again for the mean values without four-phonon scattering and with one isotope of each element, but is held at 0.65 W/(m K).", "By the fitted force constants, the lowest optical mode at Γ is 182 cm⁻¹, moving the atoms mostly along a, with 71% of its kinetic energy on Fe and 19% on Mg (14% on Mg1); and the lowest mode of the waves that double the cell, at q = (0, 0, 1/2), is 118 cm⁻¹, moving the atoms mostly along a, with 60% of its kinetic energy on Mg (39% on Mg1 and 21% on Mg2) and 40% on O (22% on O2 and 12% on O1). A mode can be low because its atoms are heavy, so these shares needn't show which atom is held most loosely.", "A separate calculation of its harmonic spectrum, by frozen waves, found no imaginary mode at its own wavevectors.", "The remaining notes are on the crystal's structure and ground state.", "The crystal's relaxation began in space group C2/m with 10 atoms in the primitive cell, and didn't keep that symmetry.", "The lowest calculated mixture of competing phases rests on the fitted energy of Fe, with which that metal's compounds are usually off by 0.1 eV for each of its atoms, and seldom by over 0.3. Alloys and other metal-rich compounds of Fe are left out in r²SCAN+U, and one of them might lower the mixture."]}, "run_times": {"this_property": ["Drawing of randomly displaced supercells: 3 s on 4 vCPUs (AMD EPYC).", "r²SCAN+U single point, 71 runs (spin-polarised): from 20 s (60 atoms, 2×2×2 k-mesh) to 5.6 min (100 atoms, 2×2×2 k-mesh) on 16 vCPUs (AMD EPYC), summing to 95 min.", "r²SCAN+U single point, with its SCF unconverged, 2 runs (100 atoms, spin-polarised): 14 min (2×2×2 k-mesh) and 22 min (12 k-points) on 16 vCPUs (AMD EPYC).", "r²SCAN+U single point, 2 runs (100 atoms, spin-polarised): 32 min (12 k-points) and 47 min (2×2×2 k-mesh) on 32 vCPUs.", "r²SCAN+U single point (60 atoms, 2×2×2 k-mesh, spin-polarised): 7.4 min on 16 vCPUs (AMD EPYC).", "PBEsol+U single point, 4 runs (20 atoms, spin-polarised): from 7 s (36 k-points, light settings) to 15 s (60 k-points) on 4 vCPUs (AMD EPYC), summing to 43 s.", "PBEsol+U single point (20 atoms, 210 k-points, spin-polarised): 22 s on 16 vCPUs (AMD EPYC).", "PBEsol+U search for the lowest filling of the orbitals, 2 runs (20 atoms, 18 k-points, spin-polarised, light settings): 7 to 39 s each on 4 vCPUs (AMD EPYC).", "PBEsol+U relaxation (20 atoms, 60 k-points, spin-polarised, 5 steps): 12 s on 16 vCPUs (AMD EPYC).", "PBEsol+U single point with band energies, 2 runs (20 atoms, 210 k-points, spin-polarised): 13 s (bands at 29 k-points) and 34 s (bands at 179 k-points) on 16 vCPUs (AMD EPYC).", "PBEsol+U DFPT permittivity and Born charges with their ground state (20 atoms, 96 k-points, further k-points of its own for the field's response, spin-polarised): 73 s on 16 vCPUs (AMD EPYC).", "phono3py and FourPhonon, phonon Boltzmann transport with three-phonon scattering and randomly sampled four-phonon processes, after a fit of force constants to given forces (10 atoms, 945 three-phonon q-points): 12 min on 16 vCPUs (AMD EPYC).", "Together these used 83 vCPU-hours."]}}